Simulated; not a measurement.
{"material": "amorphous Ga₂O₃", "defect": "interstitial Na", "method": "These results are calculated by density functional theory, in the hybrid HSE06 unless a key names another functional. The film is modelled by 6 periodic cells, with no surface, which were chosen from 8 for a low energy and a wide gap. First the learned potential PET-MAD-S 1.6 quenched them from the melt at about 50 K/ps, with springs to keep hot anions from pairing. r²SCAN then aged each by keeping whichever of over 100 local disturbances lowered it, and r²SCAN+rVV10 relaxed it to zero stress. Plain r²SCAN then relaxed its atoms once more. Each site is a random hollow of a cell. The film only relaxes about the defect, and isn't melted or annealed with it, so an impurity that was there during growth may be bonded otherwise. The search can move the defect by a bond or more, and to another place at each charge. Our plane-wave PAW DFT code relaxed each charge at fixed volume and spin, first in r²SCAN (500 eV) from distorted starts and from the neighbouring charges' structures, and then in HSE06 (450 eV) from the best of those, at the k-point (¼, ¼, ¼), with Γ too for the band edges. Spin–orbit coupling and zero-point motion are left out. Charged cells have Kumagai and Oba's correction, and vertical levels that of Gake et al., both in our own code, with the film's dielectric constants from perturbation theory in r²SCAN, at Γ in one to three of its cells.", "known_error": "In our tests, mostly on vacancies, H and main-group guests in oxides and nitrides, a site's thermodynamic level in HSE06 moved by 0.05 eV in VASP at the same structures (root mean square), by 0.2 in a cell four times as large, and by 0.2 with 60% more starts, which moved a mean of six sites by 0.1. Most hardly moved, and a few by 1 eV or more. Those starts moved HSE06's vertical levels by 0.4 eV, and formation energies in both HSE06 and r²SCAN by 0.2, apart from two sites in Si₃N₄. Where we compared them, HSE06's gaps of such cells lay from about 1.5 eV under measured ones (SiO₂ and AlN) to about 1 over (Nb₂O₅), so whether a level near an edge is in a real film's gap isn't settled.", "check_against_measurements": "In HSE06, eleven vertical levels in amorphous oxides were 0.9 eV from measured absorption, photoemission and detrapping energies (root mean square), which misses our bar of 0.6, though an absorption also has the attraction that these leave out. The error in a change was 1.2 eV, against 2.1 for predicting none. HSE06's thermodynamic levels in two silicate glasses failed against redox potentials in melts: under 80% of pairs were in order, and changes were worse than predicting none. A melt compensates each charge and these cells don't, and the errors follow the defect's charge, by about 1 eV for each unit.", "definitions": "A level is the Fermi level at which two relaxed charges are equal in energy, whatever barrier lies between them. A vertical level keeps the atoms of its first charge, and has no attraction between electron and hole. Each method's edges are its own highest filled and lowest empty levels of the same cell with nothing added. They can be tail states, and they and the film's own traps can lie on the miscoordinated atoms that a fast quench leaves. U is the level at which a charge gains an electron less that at which it loses one. It is given only at sites where every carrier is on or beside the defect, and the spin on the Na changes in both steps with no bond between anions made or broken, so its mean needn't be the difference of the mean levels. A carrier counts as spread if under about half of it lies in a sphere of 15 atoms' volume. So small a cell can't hold a shallow, hydrogen-like state. A state with no unpaired electron is spin-restricted. Each method has its own state of each charge, which is the lowest that it found, except that one with a spread carrier has to be 0.7 eV lower to count, and one with a carrier trapped elsewhere 0.5 eV. Charges that weren't tried can be lower, as the film itself can trap further carriers. A bond is any contact within 0.45 Å of the covalent radii's sum that no third atom bridges at over 80°. Formation energies have the Fermi level at the method's own valence edge, and exchange atoms with bcc Na. They leave out what the glass itself gained, where undoing the defect shows a gain. If the Na held all the change, its formal valence would be the charge.", "charges_tried": ["+1", "0"], "sites": 6, "levels": [{"charges": "+1/0", "above_valence_edge_in_hse06_ev": null, "below_conduction_edge_in_hse06_ev": null, "above_valence_edge_by_site_in_hse06_ev": [null, null, null, null, null, null], "notes_on_hse06": ["At all 6 sites there is no value, as a carrier is spread over the cell at charge 0."]}], "states_in_hse06": [{"charge": "+1", "sites_where_it_is_the_lowest_of_the_charges_tried_somewhere_in_the_gap": 6, "sites_by_unpaired_electrons": {"0": 6}, "bonds_of_the_added_Na": {"O": {"mean_number": 5.3, "mean_length_angstrom": 2.38}}, "formation_energy_in_r2scan_ev": {"mean": -3.69, "standard_deviation": 0.6, "sites": 6}}, {"charge": "0", "sites_by_where_its_carriers_lie": {"some spread over the cell": 6}, "sites_where_it_is_the_lowest_of_the_charges_tried_somewhere_in_the_gap": 0}], "film": {"cells": 6, "atoms_in_a_cell": {"Ga": 42, "O": 63}, "atoms_of_all_its_cells_by_number_of_bonds_in_r2scan": {"Ga": {"4": 111, "5": 120, "6": 21}, "O": {"2": 10, "3": 322, "4": 46}}, "density_in_r2scan_rvv10_g_per_cm3": 5.35, "static_dielectric_constant_in_r2scan": 11.3, "electronic_dielectric_constant_in_r2scan": 3.55, "gap_in_hse06_ev": 3.75, "gap_in_r2scan_ev": 2.55, "cells_found_to_trap_one_hole_stably_with_nothing_added_in_hse06": "6 of 6", "level_of_that_hole_above_valence_edge_in_hse06_ev": {"mean": 0.84, "standard_deviation": 0.19, "sites": 6}, "cells_found_to_trap_one_electron_stably_with_nothing_added_in_hse06": "0 of 6"}, "run_times": ["a batch of r²SCAN relaxations in our DFT code, 38 runs (105 to 106 atoms): 14 to 880 s each on 16 vCPUs (AMD EPYC).", "a batch of r²SCAN single points in our DFT code, 6 runs (105 atoms): 9 to 13 s each on 16 vCPUs (AMD EPYC).", "a batch of HSE06 relaxations in our DFT code, 24 runs (105 to 106 atoms): 62 to 792 s each on 16 vCPUs (AMD EPYC).", "a batch of HSE06 single points in our DFT code, 6 runs (105 atoms): 29 to 35 s each on 16 vCPUs (AMD EPYC)."]}